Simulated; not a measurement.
{"formula": "CoMnS4", "space_group": "P2_1/c", "property": "magnetic ordering temperature, exchange couplings and magnons", "method": {"name": "r²SCAN linear response, with a classical Monte Carlo", "program": "The DFT code and UppASD 6.0.2"}, "notes": ["The spins are turned slightly, with all the electrons free to relax, and the energy is mapped on E = −Σ J e·e over pairs of unit vectors, so a positive J favours parallel spins.", "The Curie–Weiss temperature is much rougher than an ordering temperature, and can have the wrong sign where couplings compete.", "A coupling's neighbours are the number of such pairs that an atom of its first site has, on average.", "The remaining notes are on the crystal's structure and ground state.", "Without a U, r²SCAN can turn an insulating sulfide or selenide with moments into a metal, as r²SCAN did GaV₄S₈ in our tests, though most such metals had no gap in HSE06 either.", "r²SCAN can give a metal moments that are too large, or that the real one lacks, and can choose the wrong order."], "caution": "Some of these results are doubtful; see the notes after them.", "structure": {"cell": {"a": 6.461, "b": 4.56, "c": 6.512, "beta": 116.78}, "sites": [["Co", "2a", 0, 0, 0], ["Mn", "2d", 0.5, 0, 0.5], ["S", "4e", 0.1936, 0.1962, 0.8124], ["S", "4e", 0.3139, 0.691, 0.1915]], "relaxed_in": "r²SCAN", "starting_structure": "a calculated one from the Alexandria database"}, "values": {"curie_temperature_K": 395, "mean_field_temperature_K": 498, "curie_weiss_temperature_K": -255, "model_keeps_the_order": true, "magnon_bandwidth_meV": 374, "mean_spins_with_what_they_induce_μB": {"Co": 1.03, "Mn": 1.03}, "chief_couplings": [{"pair": "Co–Mn", "distance_Å": 3.4, "neighbours": 2, "spins": "opposed", "J_meV": -15.9}, {"pair": "Co–Mn", "distance_Å": 3.95, "neighbours": 2, "spins": "opposed", "J_meV": -17.7}, {"pair": "Co–Mn", "distance_Å": 3.95, "neighbours": 2, "spins": "opposed", "J_meV": -11.7}, {"pair": "Co–Mn", "distance_Å": 5.69, "neighbours": 2, "spins": "opposed", "J_meV": -1.9}, {"pair": "Co–Mn", "distance_Å": 5.69, "neighbours": 2, "spins": "opposed", "J_meV": 1.7}, {"pair": "Co–Co", "distance_Å": 3.97, "neighbours": 4, "spins": "parallel", "J_meV": 10.2}, {"pair": "Co–Co", "distance_Å": 4.56, "neighbours": 2, "spins": "parallel", "J_meV": 3.1}, {"pair": "Co–Co", "distance_Å": 6.8, "neighbours": 2, "spins": "parallel", "J_meV": 2.9}, {"pair": "Mn–Mn", "distance_Å": 3.97, "neighbours": 4, "spins": "parallel", "J_meV": -4.4}]}, "ground_state": {"method": "r²SCAN", "program": "dft", "energy_above_hull_meV_per_atom": 112, "magnetic_order": "ferrimagnetic"}, "notes_on_the_results": {"notes": ["In this calculation it is a metal.", "All of one atom's couplings add up to: Co +159, Mn +83.9 meV. In such a sum each counts as positive where it favours this order. The model fades them out between 12 and 24 Å, and each sum is of the faded ones, though the chief couplings are given whole. In the model, parallel spins lie 94 meV per spin above this order, with the structure held.", "In the model this order is stable against every small turn, so no spiral, canting or other order lies lower.", "Moments this small change their size as they turn, which the model leaves out, so the temperatures may be wrong by a factor of two or more.", "The magnons are from linear spin-wave theory without anisotropy, and long waves travel at 88 km/s. The higher magnons would be broadened by the electrons' spin flips. The model holds these small moments at a fixed size, so its magnons may be far off.", "The response is on a k-mesh of 576 points, with a smearing of 0.1 eV.", "A metal's distant couplings converge slowly. In our test on 142 metals of up to 16 atoms, by the force theorem, a k-mesh 1.5 times as fine, with the couplings faded out by 36 Å, changed the mean-field temperature by a median 1%. It changed those stiffnesses and magnon speeds that we would give as values by a median 3%, and one in ten by over 14%, and it reversed the order's stability against small turns in 9 of the metals."]}, "run_times": {"this_property": ["r²SCAN single point (12 atoms, 100 k-points, spin-polarised, light settings): 15 s on 4 vCPUs (AMD EPYC).", "r²SCAN single point with exchange couplings (12 atoms, 576 k-points, spin-polarised): 7.8 min on 16 vCPUs (Intel Xeon).", "UppASD, classical Heisenberg Monte Carlo temperature scan with the model's ground state and spin waves (4 spins and 2,728 couplings per cell, supercells of some thousands of spins): 8.1 min on 2 vCPUs (AMD EPYC).", "Together these used 2.4 vCPU-hours."]}}